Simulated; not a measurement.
{"formula": "CaMgIn", "space_group": "P-62m", "property": "electric field gradients and quadrupole couplings", "method": {"name": "r²SCAN", "program": "dft", "known_error": "In our tests on 74 crystals, 83 quadrupole couplings of various elements lay typically 10% from the measured ones, and within 25% four times in five, though small ones can be far off."}, "notes": ["The gradients are for atoms at rest. Vzz is the tensor's principal value of largest size. A coupling is the size of eQVzz/h, for the isotope's tabulated quadrupole moment Q (Stone, IAEA, INDC(NDS)-0833, 2021). A site's number counts its element's sites in the structure's order.", "Spin–orbit coupling is left out, which can move the gradients at and beside In. In our tests it moved some heavy elements' by next to nothing, and Bi's in Bi₂Se₃ by over half."], "caution": "Some of these results are doubtful; see the notes after them.", "structure": {"cell": {"a": 8.494, "c": 3.874}, "sites": [["Ca", "3f", 0.3909, 0, 0], ["Mg", "3g", 0.727, 0, 0.5], ["In", "1a", 0, 0, 0], ["In", "2d", "1/3", "2/3", 0.5]], "relaxed_in": "r²SCAN", "starting_structure": "a calculated one from the Open Quantum Materials Database"}, "values": {"sites": {"Ca": {"Vzz_1e21_V_per_m2": 0.81, "asymmetry": 0.71, "isotope": "43Ca", "quadrupole_coupling_size_MHz": 0.8, "highest_NQR_line_MHz": 0.162}, "Mg": {"Vzz_1e21_V_per_m2": 0.79, "asymmetry": 0.26, "isotope": "25Mg", "quadrupole_coupling_size_MHz": 3.78, "highest_NQR_line_MHz": 1.12}, "In1": {"Vzz_1e21_V_per_m2": 15.7, "asymmetry": 0.0, "Vzz_axis": "along c", "isotope": "115In", "quadrupole_coupling_size_MHz": 292, "highest_NQR_line_MHz": 48.7}, "In2": {"Vzz_1e21_V_per_m2": 15.8, "asymmetry": 0.0, "Vzz_axis": "along c", "isotope": "115In", "quadrupole_coupling_size_MHz": 294, "highest_NQR_line_MHz": 49.0}}}, "ground_state": {"method": "r²SCAN", "program": "dft", "energy_above_hull_meV_per_atom": 0, "magnetic_order": "none"}, "notes_on_the_results": {"notes": ["At In1, a coarser mesh of k-points changes the gradient by 5%.", "By Löwdin's projections, In1's p orbital along the axis of Vzz holds 0.89 electrons, and the two across it 1.26 each on average; In2's p orbital along the axis of Vzz holds 0.77 electrons, and the two across it 1.17 each on average. These counts move charge from anions to cations, so they compare only between sites with like neighbours, and to about 0.03 electron. In our tests such counts followed large changes of a gradient, but not always those of about 10%.", "At Ca and Mg, a coarser mesh of k-points may change the gradient by up to a quarter, or by 0.04 × 10²¹ V/m² where it is small."]}, "run_times": {"this_property": ["r²SCAN single point with electric field gradients (9 atoms, 2,100 k-points): 18 s on 16 vCPUs (AMD EPYC).", "r²SCAN single point with electric field gradients (9 atoms, 1,088 k-points): 48 s on 4 vCPUs (AMD EPYC).", "r²SCAN single point (9 atoms, 468 k-points): 30 s on 4 vCPUs (AMD EPYC).", "Together these used 10 vCPU-minutes."]}}